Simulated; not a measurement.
{"formula": "Sr2MgSe3", "space_group": "Pnma", "property": "relaxed structure and formation energy", "method": {"name": "r²SCAN+rVV10", "program": "dft"}, "notes": ["A learned potential took the relaxation's first steps, and DFT finished it. No distortion of lower symmetry was looked for, except any that an order of spins or orbitals brings, so the crystal may be unstable against one.", "The hull is built from a list of measured and predicted phases of these elements, in the same method. Most of those were relaxed by a learned potential and then loosely by DFT, which in a few left the potential's cell as it was.", "A label such as Sr1 counts that element's sites, in the structure's order.", "The formation energy is relative to fcc Sr (ferromagnetic in r²SCAN+rVV10, unlike the real metal; the moments lower that metal by about 8 meV per Sr atom), hcp Mg and trigonal Se.", "Our list of phases has no other structure of this formula, so none was compared.", "The gap in r²SCAN+rVV10 is typically 20 to 30% too narrow, by our tests."], "structure": {"cell": {"a": 8.917, "b": 4.284, "c": 17.207}, "sites": [["Sr", "4c", 0.0823, 0.25, 0.2161], ["Sr", "4c", 0.2276, 0.25, 0.9564], ["Mg", "4c", 0.1161, 0.25, 0.6293], ["Se", "4c", 0.0272, 0.25, 0.404], ["Se", "4c", 0.1787, 0.25, 0.774], ["Se", "4c", 0.3768, 0.25, 0.5724]], "relaxed_in": "r²SCAN+rVV10", "before_relaxation": {"source": "a calculated one from the Alexandria database", "space_group": "Pnma", "cell": {"a": 9.042, "b": 4.324, "c": 17.374}, "sites": [["Sr", "4c", 0.0859, 0.25, 0.2175], ["Sr", "4c", 0.2242, 0.25, 0.9557], ["Mg", "4c", 0.1139, 0.25, 0.6277], ["Se", "4c", 0.0312, 0.25, 0.4044], ["Se", "4c", 0.1741, 0.25, 0.773], ["Se", "4c", 0.3748, 0.25, 0.5723]]}}, "values": {"formation_energy_eV_per_atom": -2.028, "energy_above_hull_meV_per_atom": 55, "cohesive_energy_eV_per_atom": 4.33, "band_gap_eV": 2.64, "gap_is_direct": true, "least_direct_gap_eV": 2.64, "density_g_per_cm3": 4.41, "volume_Å3_per_atom": 27.39, "magnetic_order": "none", "dimensions_of_bonding": 3, "is_polar": false, "nearest_neighbours_Å": {"Mg–Se": 2.52, "Sr–Se": 3.07}, "neighbours": {"Sr1": "7 Se at 3.17 to 3.29 Å", "Sr2": "7 Se (6 at 3.07 to 3.19 and 1 at 3.59 Å)", "Mg": "4 Se (1 at 2.52, 1 at 2.55 and 2 at 2.56 Å) [MgSe₄ tetrahedron, angles 100 to 114°]", "Se1": "2 Mg at 2.56 Å (114° apart) and 4 Sr (2 at 3.19, 1 at 3.27 and 1 at 3.59 Å)", "Se2": "1 Mg at 2.55 Å and 5 Sr (3 at 3.17 and 2 at 3.18 Å)", "Se3": "1 Mg at 2.52 Å and 5 Sr (2 at 3.07, 1 at 3.17 and 2 at 3.29 Å)"}, "shortest_distances_of_other_pairs_Å": {"Sr–Mg": 3.75}, "lowest_mixture_of_other_formulas": [{"formula": "SrSe", "space_group": "Fm-3m", "share_of_atoms": 0.667, "formation_energy_eV_per_atom": -2.388, "structure_is_from": "the Materials Project"}, {"formula": "MgSe", "space_group": "Fm-3m", "share_of_atoms": 0.333, "formation_energy_eV_per_atom": -1.473, "structure_is_from": "the Materials Project"}], "energy_above_that_mixture_meV_per_atom": 55}, "notes_on_the_results": {"notes": ["Through its 7 Se, Sr1 shares faces with 2 Sr, edges with 7 Sr and 4 Mg, and corners with 7 Sr. Through its 7 Se, Sr2 shares edges with 11 Sr and 3 Mg, and corners with 3 Sr and 4 Mg. Through its 4 Se, Mg shares edges with 7 Sr, and corners with 4 Sr and 2 Mg (Mg–Se–Mg 114°).", "No moments survive from a start with parallel spins.", "The band gap is direct, at Γ."], "on_the_method": {"known_error": "On compounds with a large volume per atom in our tests, it missed measured formation enthalpies by 0.06 eV per atom and volumes by 1.7% on average. Its competing phases and elements may have used any of our builds. Put on one zero, their energies agreed within 0.13 meV per atom in nine of ten, but about one magnetic run in fifty ended in another state."}}, "run_times": {"relaxation_and_ground_state": ["The learned potential PET-MAD, first guess at the structure, which DFT may not use (24 atoms): 17 s on 4 vCPUs (AMD EPYC).", "r²SCAN+rVV10 single point, 2 runs (24 atoms): 9 s (72 k-points) and 13 s (16 k-points, spin-polarised) on 16 vCPUs (AMD EPYC).", "r²SCAN+rVV10 relaxation (24 atoms, 16 k-points, 6 steps): 17 s on 16 vCPUs (AMD EPYC).", "r²SCAN+rVV10 single point with band energies (24 atoms, 16 k-points, bands at 32 k-points): 20 s on 16 vCPUs (AMD EPYC).", "r²SCAN+rVV10 single point with band energies (24 atoms, 16 k-points, bands at 4 k-points): 18 s on 4 vCPUs (AMD EPYC).", "Together these used 18 vCPU-minutes."]}}